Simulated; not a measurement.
{"formula": "Bi2Te2S", "space_group": "R3m", "property": "phonon spectrum", "method": {"name": "harmonic phonons by finite displacements in r²SCAN+rVV10", "program": "The DFT code for the forces and phonopy 4.13 for the interpolation, with our own scripts for the force constants and sums", "known_error": "In our tests of r²SCAN on insulators without moments, the highest optical frequency at Γ, without any longitudinal shift, was typically 1.3% from the measured one (91 crystals) and the entropy at 298 K 1.2% (62), with nine in ten within about 6 and 4%, but one soft polar mode was 30% too low."}, "notes": ["The force constants are from frozen waves at 4 distinct wavevectors, on a superlattice that is at least 8 Å across.", "The LO–TO splitting is from Born charges and ε∞ found by perturbation theory with r²SCAN.", "The optical frequencies at Γ are without the shift of the longitudinal modes.", "The sums over the modes are given whether or not the crystal survives to each temperature, and leave out anharmonicity and thermal expansion.", "An instability between the calculated wavevectors could be missed, as could a weak one to a uniform strain.", "The Debye temperature is that of a Debye spectrum with the same mean frequency, and can lie far from the usual one, which rests on the sound waves.", "The dispersion's lines are in the reciprocal axes of the conventional cell, and run from Γ up to the wave that doubles the primitive cell. A point with * is interpolated, which is least sure for the lowest branches, and can make a real mode imaginary. At ζ = 0 the longitudinal modes have their shift for that direction. On a superlattice under 10 Å across, a low mode with * can be off by half or more, as one was in our test of HfVGe.", "Wavevectors q are in the reciprocal axes of the conventional cell.", "The vibrations are calculated without spin–orbit coupling, which can shift them with such heavy atoms.", "The remaining notes are on the crystal's structure and ground state.", "Without spin–orbit coupling, the gap in r²SCAN+rVV10 of a compound of Pb, Bi or Po can be far wider than the real one, as it is in PbTe and Bi₂Te₃.", "With spin–orbit coupling a gap in r²SCAN+rVV10 is usually too narrow, so it needn't be nearer the real one than the gap without."], "caution": "Some of these results are doubtful; see the notes after them.", "values": {"has_imaginary_modes": false, "highest_frequency_cm-1": 216, "optical_frequencies_at_gamma_cm-1": [40, 40, 65, 65, 68, 110, 110, 120, 153, 174, 174, 208], "highest_longitudinal_frequency_at_gamma_cm-1": 216, "frequencies_at_zone_boundary_cm-1": {"q = (0, 0, 3/2)": [16, 16, 26, 38, 38, 63, 76, 76, 111, 111, 131, 157, 176, 176, 216], "q = (1/2, 0, 1/2)": [34, 38, 53, 57, 60, 77, 83, 95, 107, 107, 115, 135, 157, 175, 198], "q = (0, 1/2, 1)": [35, 38, 52, 57, 61, 82, 83, 93, 105, 109, 116, 137, 156, 176, 200]}, "dispersion_cm-1": {"(ζ, 0, 0)": {"ζ = 0": [0, 0, 0, 40, 40, 65, 68, 103, 110, 120, 122, 153, 174, 208, 215], "ζ = 3/8*": [34, 38, 50, 55, 63, 83, 83, 96, 105, 106, 118, 137, 156, 181, 203], "ζ = 3/4*": [36, 39, 44, 50, 60, 74, 86, 103, 106, 109, 122, 142, 162, 193, 213], "ζ = 9/8*": [24, 27, 37, 40, 49, 63, 77, 104, 109, 115, 121, 150, 171, 205, 210], "ζ = 3/2": [35, 38, 52, 57, 61, 82, 83, 93, 105, 109, 116, 137, 156, 176, 200]}, "(ζ, ζ, 0)": {"ζ = 0": [0, 0, 0, 40, 40, 65, 68, 103, 110, 120, 122, 153, 174, 208, 215], "ζ = 1/6*": [34, 44, 46, 54, 60, 74, 86, 101, 106, 108, 122, 138, 157, 192, 205], "ζ = 1/4*": [37, 48, 54, 56, 63, 80, 90, 98, 104, 110, 115, 130, 155, 180, 189], "ζ = 1/3*": [39, 50, 53, 61, 67, 81, 95, 96, 104, 111, 112, 126, 163, 163, 186], "ζ = 1/2": [35, 38, 52, 57, 61, 82, 83, 93, 105, 109, 116, 137, 156, 176, 200]}, "(0, 0, ζ)": {"ζ = 0": [0, 0, 0, 40, 40, 65, 65, 70, 110, 110, 130, 157, 174, 174, 216], "ζ = 3/8*": [7, 7, 9, 39, 39, 67, 67, 69, 111, 111, 130, 157, 174, 174, 216], "ζ = 3/4*": [12, 12, 18, 39, 39, 67, 71, 71, 111, 111, 130, 157, 175, 175, 216], "ζ = 9/8*": [15, 15, 24, 38, 38, 64, 74, 74, 111, 111, 131, 157, 176, 176, 216], "ζ = 3/2": [16, 16, 26, 38, 38, 63, 76, 76, 111, 111, 131, 157, 176, 176, 216]}}, "density_of_states": {"bin_width_cm-1": 20, "percent_of_modes": [0, 10, 18, 9, 14, 19, 7, 7, 4, 7, 4]}, "mean_frequency_cm-1": 101, "mean_frequency_by_element_cm-1": {"Bi": 70, "Te": 96, "S": 173}, "debye_temperature_of_the_mean_frequency_K": 194, "widest_gap_cm-1": 0, "zero_point_energy_meV_per_atom": 18.8, "vibrational_free_energy_meV_per_atom": {"50 K": 17, "100 K": 9, "200 K": -22, "298 K": -65, "600 K": -241, "1000 K": -534}, "vibrational_entropy_J_per_K_mol_atoms": {"50 K": 9.5, "100 K": 21.6, "200 K": 37.1, "298 K": 46.7, "600 K": 63.9, "1000 K": 76.6}, "isochoric_heat_capacity_J_per_K_mol_atoms": {"50 K": 13.7, "100 K": 20.5, "200 K": 23.7, "298 K": 24.3, "600 K": 24.8, "1000 K": 24.9}, "isochoric_specific_heat_at_298_K_J_per_g_K": 0.173, "mean_on_site_force_constant_N_per_m": {"Bi": 77, "Te": 76, "S": 59}, "rms_displacement_along_one_axis_at_298_K_Å": {"Bi": 0.118, "Te": 0.106, "S": 0.113}, "rms_displacement_along_one_axis_at_0_K_Å": {"Bi": 0.038, "Te": 0.04, "S": 0.058}, "rms_displacement_by_axis_at_298_K_Å": {"Bi": {"c": 0.134, "perpendicular to c": 0.11}, "Te": {"c": 0.116, "perpendicular to c": 0.1}, "S": {"c": 0.123, "perpendicular to c": 0.107}}}, "structure": {"cell": {"a": 4.272, "c": 30.088}, "sites": [["Bi", "3a", 0, 0, 0], ["Bi", "3a", 0, 0, 0.1934], ["Te", "3a", 0, 0, 0.3917], ["Te", "3a", 0, 0, 0.5951], ["S", "3a", 0, 0, 0.8171]], "relaxed_in": "r²SCAN+rVV10", "starting_structure": "a calculated one from the Alexandria database"}, "ground_state": {"method": "r²SCAN+rVV10", "program": "dft", "energy_above_hull_meV_per_atom": 51, "magnetic_order": "none"}, "notes_on_the_results": {"notes": ["The zone's boundary is listed only where a wave doubles the cell. The softest mode there has 70% of its kinetic energy on Bi and 27% on Te, and moves the atoms mostly perpendicular to c. Bi moves furthest.", "The spectrum has no gap wider than 6 cm⁻¹.", "The displacements are rough, since they rest on long waves that slide layers, chains or molecules past one another.", "The remaining notes are on the crystal's structure and ground state.", "The crystal lies 51 meV per atom above another structure of this formula, a measured one (COD 9012420) in space group R-3m."]}, "run_times": {"this_property": ["r²SCAN+rVV10 single point, 11 runs (5 atoms, 200 k-points): 14 to 36 s each on 4 vCPUs (AMD EPYC), summing to 4.8 min.", "r²SCAN+rVV10 single point, 25 runs (10 atoms, 100 k-points): 8 to 19 s each on 16 vCPUs (AMD EPYC), summing to 6.3 min.", "r²SCAN DFPT permittivity and Born charges with their ground state (5 atoms, 169 k-points, 800-point k-mesh for the density and further k-points of its own for the field's response): 82 s on 16 vCPUs (AMD EPYC).", "phonopy, phonon spectrum and thermal properties from given force constants (5 atoms): 2 s on 4 vCPUs (Intel Xeon).", "phonopy, phonon density of states from given force constants (5 atoms): 2 s on 4 vCPUs (Intel Xeon).", "phonopy, phonon dispersion from given force constants (5 atoms): 1 s on 4 vCPUs (Intel Xeon).", "Together these used 2.4 vCPU-hours."]}}